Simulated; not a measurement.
{"formula": "Sc8P4Se3", "space_group": "C2/m", "property": "relaxed structure and formation energy", "method": {"name": "r²SCAN", "program": "dft", "known_error": "On compounds other than oxides and halides in our tests, it missed measured formation enthalpies by 0.06 eV per atom and volumes by 1.6% on average. Its competing phases and elements may have used any of our builds. Put on one zero, their energies agreed within 0.13 meV per atom in nine of ten, but about one magnetic run in fifty ended in another state."}, "notes": ["A learned potential took the relaxation's first steps, and DFT finished it. No distortion of lower symmetry was looked for, except any that an order of spins or orbitals brings, so the crystal may be unstable against one.", "The hull is built from a list of measured and predicted phases of these elements, in the same method. Most of those were relaxed by a learned potential and then loosely by DFT, which in a few left the potential's cell as it was.", "In our tests the cohesive energies of 22 transition metals missed by 0.4 eV per atom on average, and a compound carries its elements' errors in proportion.", "The states at the Fermi level are averaged over about 0.1 eV.", "A label such as Sc1 counts that element's sites, in the structure's order.", "The formation energy is relative to hcp Sc (ferromagnetic in r²SCAN, unlike the real metal; the moments lower that metal by about 40 meV per Sc atom), black P (measured enthalpies usually start from red P or else from white P, which lies higher) and trigonal Se.", "Our list of phases has no other structure of this formula, so none was compared."], "structure": {"cell": {"a": 10.673, "b": 10.691, "c": 7.542, "beta": 134.84}, "sites": [["Sc", "4g", 0, 0.2424, 0], ["Sc", "4h", 0, 0.2413, 0.5], ["Sc", "4i", 0.2336, 0, 0.4815], ["Sc", "4i", 0.2399, 0, 0.9887], ["P", "2a", 0, 0, 0], ["P", "2c", 0, 0, 0.5], ["P", "4e", 0.25, 0.25, 0], ["Se", "2d", 0, 0.5, 0.5], ["Se", "4f", 0.25, 0.25, 0.5]], "relaxed_in": "r²SCAN", "before_relaxation": {"source": "a calculated one from the Alexandria database", "space_group": "C2/m", "cell": {"a": 10.686, "b": 10.707, "c": 7.546, "beta": 134.83}, "sites": [["Sc", "4g", 0, 0.2425, 0], ["Sc", "4h", 0, 0.241, 0.5], ["Sc", "4i", 0.2337, 0, 0.4821], ["Sc", "4i", 0.2397, 0, 0.9884], ["P", "2a", 0, 0, 0], ["P", "2c", 0, 0, 0.5], ["P", "4e", 0.25, 0.25, 0], ["Se", "2d", 0, 0.5, 0.5], ["Se", "4f", 0.25, 0.25, 0.5]]}}, "values": {"formation_energy_eV_per_atom": -1.665, "energy_above_hull_meV_per_atom": 62, "cohesive_energy_eV_per_atom": 5.22, "band_gap_eV": 0.0, "states_at_fermi_level_per_eV_per_atom": 0.46, "unenhanced_sommerfeld_coefficient_mJ_per_K2_per_mol_of_atoms": 1.08, "density_g_per_cm3": 3.92, "volume_Å3_per_atom": 20.34, "magnetic_order": "none", "dimensions_of_bonding": 3, "is_polar": false, "nearest_neighbours_Å": {"Sc–P": 2.58, "Sc–Se": 2.67}, "neighbours": {"Sc1": "3 P (1 at 2.59 and 2 at 2.67 Å), 2 Se at 2.68 Å and 12 Sc at 3.65 to 3.91 Å", "Sc2": "3 P (1 at 2.58 and 2 at 2.68 Å), 3 Se (2 at 2.67 and 1 at 2.77 Å) and 12 Sc at 3.66 to 3.90 Å [ScP₃Se₃ octahedron]", "Sc3": "2 P at 2.58 and 2.59 Å, 3 Se (2 at 2.68 and 1 at 2.75 Å) and 7 Sc at 3.58 to 3.78 Å", "Sc4": "4 P (1 at 2.61, 1 at 2.62 and 2 at 2.67 Å), 1 Se at 2.74 Å and 11 Sc at 3.58 to 3.89 Å", "P1 and P2": "6 Sc at 2.58 to 2.62 Å", "P3": "6 Sc (4 at 2.67 and 2 at 2.68 Å)", "Se1": "6 Sc (2 at 2.74, 2 at 2.75 and 2 at 2.77 Å)", "Se2": "6 Sc (2 at 2.67 and 4 at 2.68 Å)"}, "lowest_mixture_of_other_formulas": [{"formula": "Sc2PSe", "space_group": "P6_3/mmc", "share_of_atoms": 0.8, "formation_energy_eV_per_atom": -1.861, "structure_is_by_analogy": true}, {"formula": "Sc3P2", "space_group": "Pnma", "share_of_atoms": 0.111, "formation_energy_eV_per_atom": -1.425, "structure_is_from": "the Materials Project"}, {"formula": "Sc3P", "space_group": "Pnma", "share_of_atoms": 0.089, "formation_energy_eV_per_atom": -0.893, "structure_is_from": "the Materials Project"}], "energy_above_that_mixture_meV_per_atom": 62}, "notes_on_the_results": {"notes": ["Through its 2 to 4 P and 1 to 3 Se, each Sc shares edges with 8 to 12 Sc, and corners with 6 to 9 Sc (Sc–P/Se–Sc 93 to 180°).", "No lower state came from starting with parallel spins."]}, "run_times": {"relaxation_and_ground_state": ["The learned potential PET-MAD, first guess at the structure, which DFT may not use (15 atoms): 10 s on 4 vCPUs (AMD EPYC).", "r²SCAN single point (15 atoms, 3×3×3 k-mesh, spin-polarised): 24 s on 4 vCPUs (Intel Xeon).", "r²SCAN single point, 4 runs (15 atoms): from 9 s (5×5×5 k-mesh, light settings) to 24 s (5×5×5 k-mesh, spin-polarised, light settings) on 16 vCPUs (Intel Xeon), summing to 69 s.", "r²SCAN relaxation (15 atoms, 5×5×5 k-mesh, 5 steps): 29 s on 16 vCPUs (Intel Xeon).", "r²SCAN single point with band energies (15 atoms, 144 k-points, bands at 239 k-points): 72 s on 16 vCPUs (Intel Xeon).", "Together these used 48 vCPU-minutes."]}}